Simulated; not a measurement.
{"formula": "LiUBr5", "space_group": "C2/c", "property": "effective masses", "method": {"name": "r²SCAN+U without spin–orbit coupling or phonons, as the bare bands' conductivity masses, averaged over each edge's carriers at 300 K", "program": "The DFT code and BoltzTraP2 26.3.1"}, "notes": ["A carrier's mass is the harmonic mean over directions.", "The distance to the next band is the least at one k-point, among the states within 0.1 eV of the edge.", "A density-of-states mass is that of one band with both spins which would hold as many carriers.", "The moments are held in their order, which a real crystal may have lost at 300 K. Another order, even of nearly the same energy, can halve or double a heavy mass.", "Values are capped at 50 mₑ. A heavier mass is only rough, and the interpolation's noise can make it far too light.", "These masses can depend strongly on the U, and with the same U two codes differed by a quarter in one of our tests. Real carriers in such a crystal may hop as small polarons, which are left out.", "In reality an actinide's 5f bands are much changed by spin–orbit coupling and by correlation, which are left out, so the figures for any edge that is made of them are only a rough guide.", "Coordinates of k are in the reciprocal axes of the conventional cell.", "The remaining notes are on the crystal's structure and ground state.", "The ground state's moments on uranium are the spins alone, without the orbital moments that spin–orbit coupling brings. The real moments on uranium, and their order, may be quite different, or they may vanish.", "In our tests on UO₂, CeO₂ and CeF₃, the gap in r²SCAN+U was about 1 to 3 eV too narrow (against the measured gaps in Chen and Kaltsoyannis, J. Phys. Chem. C 126, 11426, 2022; Lukens et al., Chemical Science, 2023; and Itoh et al., Journal of Luminescence, 2009).", "With spin–orbit coupling a gap in r²SCAN+U is usually too narrow, so it needn't be nearer the real one than the gap without.", "r²SCAN+U can choose the wrong magnetic order, or give one to a crystal that really has none."], "caution": "Some of these results are doubtful; see the notes after them.", "structure": {"cell": {"a": 10.873, "b": 10.058, "c": 10.671, "beta": 117.99}, "sites": [["Li", "4e", 0, 0.1345, 0.25], ["U", "4c", 0.25, 0.25, 0], ["Br", "4e", 0, 0.6714, 0.25], ["Br", "8f", 0.1187, 0.3026, 0.1608], ["Br", "8f", 0.1687, 0.0125, 0.4713]], "relaxed_in": "r²SCAN+U (U = 1 eV on uranium)", "starting_structure": "a calculated one from the Alexandria database"}, "values": {"electron_mass_mₑ": "over 50", "electron_masses_by_direction_mₑ": {"at 15° from c": "over 50", "along b": "over 50", "at 15° from the normal to the bc plane": "over 50"}, "electron_density_of_states_mass_mₑ": 18, "effective_density_of_conduction_states_at_300_K_per_cm3": 2e+21, "conduction_bottom_at": "zone-boundary point k = (0.5, 0.5, −0.5)", "distance_to_the_next_conduction_band_of_its_spin_eV": 0.0, "distance_to_the_conduction_bottom_of_the_other_spin_eV": 1.03, "hole_mass_mₑ": 5.8, "hole_masses_by_direction_mₑ": {"at 4° from [101]": 2.4, "along b": 17, "at 5° from [10−1]": 22}, "hole_density_of_states_mass_mₑ": 4.0, "effective_density_of_valence_states_at_300_K_per_cm3": 2e+20, "valence_top_at": "Γ", "distance_to_the_next_valence_band_of_its_spin_eV": 0.0, "distance_to_the_valence_top_of_the_other_spin_eV": 0.64}, "ground_state": {"method": "r²SCAN+U", "program": "dft", "energy_above_hull_meV_per_atom": 42, "magnetic_order": "ferromagnetic", "kind_of_order_is_decided_in_this_method": false}, "notes_on_the_results": {"notes": ["The conduction band comes within 0.02 eV of its bottom at Γ too.", "Electrons, whose edge lies at the zone-boundary point k = (0.5, 0.5, −0.5): 63 mₑ at 15° from c, 110 along b and 200 at 15° from the normal to the bc plane, with a harmonic mean of 100. Their band comes within 0.02 eV of that edge at Γ, where the gap counts as direct. Their density-of-states mass, that of one band with both spins which would hold as many carriers as all their valleys do, is 18.4 mₑ. At the edge's own wavevector, the next band of its spin lies 0.04 eV higher. Among the states within 0.1 eV of the edge, that vertical distance falls to zero. The other spin's edge lies about 1.03 eV higher.", "The gap of these bands, 1.67 eV, is well under HSE06's, 3.06, so their edges may be other states than the real ones, or have other shapes.", "The remaining notes are on the crystal's structure and ground state.", "The magnetic order is undecided, since the lowest states are too close to rank with confidence."], "on_the_method": {"known_error": "We have no test on magnets or on bands as narrow as its electrons' and holes', whose masses depend strongly on the functional and the U, and whose real carriers often hop as small polarons."}}, "run_times": {"this_property": ["r²SCAN+U single point with band energies, 6 runs (14 atoms, 96 k-points, spin-polarised): from 68 s (bands at 42 k-points) to 2.8 min (bands at 320 k-points) on 16 vCPUs (Intel Xeon), summing to 11 min.", "BoltzTraP2, band interpolation and Boltzmann transport (14 atoms, 10 bands, 328 irreducible k-points): 4 s on 4 vCPUs (Intel Xeon).", "Together these used 3.0 vCPU-hours."]}}